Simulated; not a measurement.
{"formula": "ScCu", "space_group": "Pnma", "property": "electric field gradients and quadrupole couplings", "method": {"name": "r²SCAN", "program": "dft", "known_error": "In our tests on 74 crystals, 83 quadrupole couplings of various elements lay typically 10% from the measured ones, and within 25% four times in five, though small ones can be far off."}, "notes": ["The gradients are for atoms at rest. Vzz is the tensor's principal value of largest size. A coupling is the size of eQVzz/h, for the isotope's tabulated quadrupole moment Q (Stone, IAEA, INDC(NDS)-0833, 2021)."], "caution": "Some of these results are doubtful; see the notes after them.", "values": {"sites": {"Sc": {"Vzz_1e21_V_per_m2": 2.68, "asymmetry": 0.63, "isotope": "45Sc", "quadrupole_coupling_size_MHz": 14.3, "highest_NQR_line_MHz": 2.93}, "Cu": {"Vzz_1e21_V_per_m2": -5.21, "asymmetry": 0.31, "Vzz_axis": "along b", "isotope": "63Cu", "quadrupole_coupling_size_MHz": 27.7, "highest_NQR_line_MHz": 14.1}}}, "structure": {"cell": {"a": 6.532, "b": 4.316, "c": 5.002}, "sites": [["Sc", "4c", 0.1863, 0.25, 0.1525], ["Cu", "4c", 0.0293, 0.25, 0.6413]], "relaxed_in": "r²SCAN", "starting_structure": "a calculated one from the Alexandria database"}, "ground_state": {"method": "r²SCAN", "program": "dft", "energy_above_hull_meV_per_atom": 26, "magnetic_order": "none"}, "notes_on_the_results": {"notes": ["By Löwdin's projections, Cu's d orbitals hold 9.68 electrons, and dxy + dx²−y² − (dxz + dyz)/2 − dz² is 0.00, with z along the axis of Vzz. These counts move charge from anions to cations, so they compare only between sites with like neighbours, and to about 0.03 electron. A positive imbalance makes Vzz more positive, but uneven p orbitals, which aren't counted, often outweigh it.", "At Sc, a coarser mesh of k-points may change the gradient by up to a quarter, or by 0.04 × 10²¹ V/m² where it is small.", "The remaining notes are on the crystal's structure and ground state.", "The crystal lies 26 meV per atom above another structure of this formula, a measured one (COD 1523972) in space group Pm-3m."]}, "run_times": {"this_property": ["r²SCAN single point with electric field gradients, 2 runs (8 atoms): 17 s (1,260 k-points) and 31 s (2,772 k-points) on 16 vCPUs (Intel Xeon).", "r²SCAN single point (8 atoms, 648 k-points): 27 s on 4 vCPUs (Intel Xeon).", "Together these used 15 vCPU-minutes."]}}